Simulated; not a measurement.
{"series": "Si on Y's site in different crystals", "what_changes": "the host, in order of its band gap", "about": "These values are gathered from the members' own records, and the series may have further members that aren't given here. A pair of members is compared in the methods that have both. The methods disagree on it if two put it in opposite orders, each by more than any stated margin, and it's otherwise too close to tell if one is within that margin. Signs are counted likewise. A percentage is null where the mean size is within the margin. Agreement between methods doesn't show that they're right.", "quantities": [{"quantity": "the donor level, at which it stops being positive, in eV below the conduction-band bottom", "methods_and_checks": ["Each member is one guest atom in a supercell at one k-point, corrected for the cell's size, and usually by a larger cell in r²SCAN, which in narrow gaps has four. With VASP its structures were searched for in PBEsol and relaxed in r²SCAN, with rVV10 where that is named. The hybrids HSE06 and DD-RSH-CAM, in our DFT code, start mainly from those and from each other's, and r²SCAN's levels are set against HSE06's band edges, so the three aren't independent. Spin–orbit coupling is left out. Where an element has several sites, members may be on different ones. A value that isn't settled is left out, and the members' own records have further doubts. On 104 measured levels r²SCAN was 14% of the gap off on average, which passed our mark. It missed on 3d metals on a site and in Ge. On 105 measured levels HSE06 was 13% of the gap off on average, which passed our mark. It missed on 3d metals on a site, on interstitials and in Ge. On 98 measured levels DD-RSH-CAM was 16% of the gap off on average, which passed our mark. It missed on 3d metals on a site, on interstitials, in Ge, on single acceptors, on interstitial hydrogen and on 3d metals. The tests of the method as it's run here weren't blind: the calculation, and our rules for which values count, were refined after results on those cases had been seen, though nothing was fitted to them. In earlier blind tests against measurement, all three passed our mark on hydrogen and missed it on single donors, and r²SCAN passed it on 3d metals and missed it on single acceptors. A level in the gap is never negative, so the tally of signs says nothing here."], "members": [{"member": "YAl3N4 (Cm)", "note": "A hydrogen-like model gives it in each method.", "r²SCAN": 0.04, "HSE06": 0.04, "DD-RSH-CAM": 0.04}, {"member": "Y2O3 (Ia-3)", "note": "It is (+1/−1) in each method. It was also given starting structures that our other runs suggested, which other members may have lacked.", "r²SCAN": 1.01, "HSE06": 1.0, "DD-RSH-CAM": 1.35}, {"member": "Y3Al5O12 (Ia-3d)", "note": "It is (+1/−1) in HSE06.", "r²SCAN": 1.7, "HSE06": 1.64, "DD-RSH-CAM": 2.24}, {"member": "YOF (R-3m)", "note": "It is (+1/−1) in r²SCAN. It isn't settled in HSE06 and DD-RSH-CAM.", "r²SCAN": 1.24}], "agreement": {"margin": 0.05, "all methods": {"on_each_member's_sign": {"agree": 2, "disagree": 0, "too_close_to_tell": 1}, "on_each_pair's_order": {"agree": 3, "disagree": 0}}, "HSE06 against r²SCAN": {"on_each_member's_sign": {"agree": 2, "disagree": 0, "too_close_to_tell": 1}, "on_each_pair's_order": {"agree": 3, "disagree": 0}, "mean_difference": -0.0233, "mean_absolute_difference_as_percent_of_the_mean_size": 2.5, "mean_absolute_difference_in_changes_between_members_as_percent_of_their_mean_size": 3.6}, "DD-RSH-CAM against r²SCAN": {"on_each_member's_sign": {"agree": 2, "disagree": 0, "too_close_to_tell": 1}, "on_each_pair's_order": {"agree": 3, "disagree": 0}, "mean_difference": 0.293, "mean_absolute_difference_as_percent_of_the_mean_size": 32.0, "mean_absolute_difference_in_changes_between_members_as_percent_of_their_mean_size": 32.5}}}, {"quantity": "the acceptor level, at which it turns negative, in eV above the valence-band top", "methods_and_checks": ["Each member is one guest atom in a supercell at one k-point, corrected for the cell's size, and usually by a larger cell in r²SCAN, which in narrow gaps has four. With VASP its structures were searched for in PBEsol and relaxed in r²SCAN, with rVV10 where that is named. The hybrids HSE06 and DD-RSH-CAM, in our DFT code, start mainly from those and from each other's, and r²SCAN's levels are set against HSE06's band edges, so the three aren't independent. Spin–orbit coupling is left out. Where an element has several sites, members may be on different ones. A value that isn't settled is left out, and the members' own records have further doubts. On 104 measured levels r²SCAN was 14% of the gap off on average, which passed our mark. It missed on 3d metals on a site and in Ge. On 105 measured levels HSE06 was 13% of the gap off on average, which passed our mark. It missed on 3d metals on a site, on interstitials and in Ge. On 98 measured levels DD-RSH-CAM was 16% of the gap off on average, which passed our mark. It missed on 3d metals on a site, on interstitials, in Ge, on single acceptors, on interstitial hydrogen and on 3d metals. The tests of the method as it's run here weren't blind: the calculation, and our rules for which values count, were refined after results on those cases had been seen, though nothing was fitted to them. In earlier blind tests against measurement, all three passed our mark on hydrogen and missed it on single donors, and r²SCAN passed it on 3d metals and missed it on single acceptors. A level in the gap is never negative, so the tally of signs says nothing here."], "members": [{"member": "YAl3N4 (Cm)", "note": "None was found in each method."}, {"member": "Y2O3 (Ia-3)", "note": "It is (+1/−1) in each method. It was also given starting structures that our other runs suggested, which other members may have lacked.", "r²SCAN": 4.64, "HSE06": 4.65, "DD-RSH-CAM": 5.74}, {"member": "Y3Al5O12 (Ia-3d)", "note": "It is (+1/−1) in HSE06.", "r²SCAN": 4.74, "HSE06": 4.65, "DD-RSH-CAM": 5.94}, {"member": "YOF (R-3m)", "note": "It is (+1/−1) in r²SCAN. It isn't settled in HSE06 and DD-RSH-CAM.", "r²SCAN": 5.4}], "agreement": {"margin": 0.05, "all methods": {"on_each_member's_sign": {"agree": 2, "disagree": 0}, "on_each_pair's_order": {"agree": 0, "disagree": 0, "too_close_to_tell": 1}}, "HSE06 against r²SCAN": {"on_each_member's_sign": {"agree": 2, "disagree": 0}, "on_each_pair's_order": {"agree": 0, "disagree": 0, "too_close_to_tell": 1}, "mean_difference": -0.04, "mean_absolute_difference_as_percent_of_the_mean_size": 1.1, "mean_absolute_difference_in_changes_between_members_as_percent_of_their_mean_size": 100.0}, "DD-RSH-CAM against r²SCAN": {"on_each_member's_sign": {"agree": 2, "disagree": 0}, "on_each_pair's_order": {"agree": 1, "disagree": 0}, "mean_difference": 1.15, "mean_absolute_difference_as_percent_of_the_mean_size": 24.5, "mean_absolute_difference_in_changes_between_members_as_percent_of_their_mean_size": 100.0}}}, {"quantity": "formation energy from the elements at 0 K, with the Fermi level in mid-gap, in eV", "methods_and_checks": ["The guest comes from its element at 0 K, and any atom that it replaces returns to its own, so no compound limits their chemical potentials. The Fermi level is in the middle of HSE06's gap, and each method has its own lowest charge there. The elements have r²SCAN's structures and magnetic orders in each method, but for weak moments and moves worth under 0.05 eV, and any change that r²SCAN found in a larger supercell is added in each. Unless it's noted otherwise, the r²SCAN and rev-vdW-DF2 values are VASP's, shifted by our DFT code's difference from it on single points in r²SCAN. The HSE06 value comes from the same code and supercells as its levels, with no dispersion forces. The rev-vdW-DF2 value comes from single points in VASP on r²SCAN's structures and spins, at each charge within 0.5 eV of the lowest in r²SCAN. HSE06's and rev-vdW-DF2's formation energies haven't been checked against measurements."], "members": [{"member": "YAl3N4 (Cm)", "note": "HSE06's value rests on elemental Y, and a hybrid is poorly suited to a metal with partly filled d bands.", "r²SCAN": -1.55, "HSE06": -1.51, "rev-vdW-DF2": -1.51}, {"member": "Y2O3 (Ia-3)", "note": "HSE06's value rests on elemental Y, and a hybrid is poorly suited to a metal with partly filled d bands. It was also given starting structures that our other runs suggested, which other members may have lacked.", "r²SCAN": 3.53, "HSE06": 3.46, "rev-vdW-DF2": 3.56}, {"member": "Y3Al5O12 (Ia-3d)", "note": "HSE06's value rests on elemental Y, and a hybrid is poorly suited to a metal with partly filled d bands.", "r²SCAN": 6.01, "HSE06": 5.86, "rev-vdW-DF2": 5.78}, {"member": "YOF (R-3m)", "note": "HSE06's value rests on elemental Y, and a hybrid is poorly suited to a metal with partly filled d bands.", "r²SCAN": 3.71, "HSE06": 3.41, "rev-vdW-DF2": 3.81}], "agreement": {"margin": 0.1, "all methods": {"on_each_member's_sign": {"agree": 4, "disagree": 0}, "on_each_pair's_order": {"agree": 5, "disagree": 0, "too_close_to_tell": 1}}, "HSE06 against r²SCAN": {"on_each_member's_sign": {"agree": 4, "disagree": 0}, "on_each_pair's_order": {"agree": 5, "disagree": 0, "too_close_to_tell": 1}, "mean_difference": -0.12, "mean_absolute_difference_as_percent_of_the_mean_size": 3.8, "mean_absolute_difference_in_changes_between_members_as_percent_of_their_mean_size": 4.8}, "rev-vdW-DF2 against r²SCAN": {"on_each_member's_sign": {"agree": 4, "disagree": 0}, "on_each_pair's_order": {"agree": 6, "disagree": 0}, "mean_difference": -0.015, "mean_absolute_difference_as_percent_of_the_mean_size": 2.7, "mean_absolute_difference_in_changes_between_members_as_percent_of_their_mean_size": 4.4}}}]}